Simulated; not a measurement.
{"formula": "VMnFeIr", "space_group": "F-43m", "property": "relaxed structure and formation energy", "method": {"name": "r²SCAN", "program": "dft", "known_error": "On magnetic metals in our tests, it missed measured formation enthalpies by 0.08 eV per atom and volumes by 2% on average. Its competing phases and elements may have used any of our builds. Put on one zero, their energies agreed within 0.13 meV per atom in nine of ten, but about one magnetic run in fifty ended in another state."}, "notes": ["A learned potential took the relaxation's first steps, and DFT finished it. No distortion of lower symmetry was looked for, except any that an order of spins or orbitals brings, so the crystal may be unstable against one.", "The values with spin–orbit coupling rest on a further run, with no atom moved and the spins started along c. All the others leave it out.", "The hull is built from a list of measured and predicted phases of these elements, in the same method. Most of those were relaxed by a learned potential and then loosely by DFT, which in a few left the potential's cell as it was.", "In our tests the cohesive energies of 22 transition metals missed by 0.4 eV per atom on average, and a compound carries its elements' errors in proportion.", "The states at the Fermi level are averaged over about 0.1 eV.", "Our list of phases has no other structure of this formula, so none was compared.", "r²SCAN puts the magnetic metals Cr, Fe and Co too low in energy beside many of their compounds, so one that has been made can seem unstable, most of all where that element is among its competing phases. In our tests, the formation energies of CoSb, Co₂P, Zr₂Co, HfCo₂, FeGe, FeSi and Cr₃Si lay about 0.1 to 0.2 eV per atom above measured ones, but those of Pt's alloys with Cr or Fe (CrPt₃, FePt, FePt₃ and Fe₃Pt) lay about as far below.", "r²SCAN can give a metal moments that are too large, or that the real one lacks, and can choose the wrong order."], "values": {"formation_energy_eV_per_atom": -0.28, "energy_above_hull_meV_per_atom": 94, "cohesive_energy_eV_per_atom": 5.2, "band_gap_eV": 0.0, "states_at_fermi_level_per_eV_per_atom": 0.4, "unenhanced_sommerfeld_coefficient_mJ_per_K2_per_mol_of_atoms": 0.94, "density_g_per_cm3": 11.21, "volume_Å3_per_atom": 13.1, "magnetic_order": "ferrimagnetic", "kind_of_order_is_decided_in_this_method": true, "net_moment_μB_per_formula_unit": 4.99, "formation_energy_with_spin_orbit_eV_per_atom": -0.282, "band_gap_with_spin_orbit_eV": 0.0, "states_at_fermi_level_with_spin_orbit_per_eV_per_atom": 0.4, "dimensions_of_bonding": 3, "is_polar": false, "nearest_neighbours_Å": {"Mn–Fe": 2.57, "V–Fe": 2.57, "V–Ir": 2.57}, "neighbours": {"V": "4 Fe at 2.57 Å, 4 Ir at 2.57 Å and 6 Mn at 2.97 Å", "Mn": "4 Fe at 2.57 Å, 4 Ir at 2.57 Å and 6 V at 2.97 Å", "Fe": "4 V at 2.57 Å, 4 Mn at 2.57 Å and 6 Ir at 2.97 Å", "Ir": "4 V at 2.57 Å, 4 Mn at 2.57 Å and 6 Fe at 2.97 Å"}, "lowest_mixture_of_other_formulas": [{"formula": "Mn2Ir", "space_group": "Cmcm", "share_of_atoms": 0.375, "formation_energy_eV_per_atom": -0.408, "structure_is_from": "Alexandria"}, {"formula": "VFe7", "space_group": "I4/mmm", "share_of_atoms": 0.286, "formation_energy_eV_per_atom": -0.08, "structure_is_from": "our own calculations"}, {"formula": "V3Ir", "space_group": "Pm-3n", "share_of_atoms": 0.179, "formation_energy_eV_per_atom": -0.563, "structure_is_from": "the Materials Project"}, {"formula": "VIr", "space_group": "Cmmm", "share_of_atoms": 0.161, "formation_energy_eV_per_atom": -0.605, "structure_is_from": "the Materials Project"}], "energy_above_that_mixture_meV_per_atom": 94}, "structure": {"cell": {"a": 5.94}, "sites": [["V", "4a", 0, 0, 0], ["Mn", "4b", 0.5, 0.5, 0.5], ["Fe", "4c", 0.25, 0.25, 0.25], ["Ir", "4d", 0.75, 0.75, 0.75]], "relaxed_in": "r²SCAN", "before_relaxation": {"source": "a calculated one from the Alexandria database", "space_group": "F-43m", "cell": {"a": 5.927}, "sites": [["V", "4a", 0, 0, 0], ["Mn", "4b", 0.5, 0.5, 0.5], ["Fe", "4c", 0.25, 0.25, 0.25], ["Ir", "4d", 0.75, 0.75, 0.75]]}}, "notes_on_the_results": {"notes": ["The formation energy is relative to bcc V, antiferromagnetic δ-Mn (lower in r²SCAN than its usual form), ferromagnetic bcc Fe and fcc Ir."]}, "run_times": {"relaxation_and_ground_state": ["The learned potential PET-OMat, first guess at the structure, which DFT may not use (4 atoms): 9 s on 4 vCPUs (AMD EPYC).", "r²SCAN single point, 3 runs (4 atoms, spin-polarised): from 8 s (6×6×6 k-mesh) to 34 s (1,024 k-points, light settings) on 4 vCPUs (Intel Xeon), summing to 67 s.", "r²SCAN relaxation (4 atoms, 9×9×9 k-mesh, spin-polarised, 5 steps): 12 s on 4 vCPUs (Intel Xeon).", "r²SCAN relaxation, 3 runs (spin-polarised): from 8 s (4 atoms, 16×16×16 k-mesh, 5 steps) to 26 s (16 atoms, 200 k-points, 6 steps) on 16 vCPUs, summing to 48 s.", "r²SCAN single point, 11 runs (spin-polarised, light settings): from 11 s (4 atoms, 1,024 k-points) to 39 s (8 atoms, 512 k-points) on 4 vCPUs (Intel Xeon), summing to 4.3 min.", "r²SCAN single point, 5 runs (spin-polarised): from 11 s (16 atoms, 256 k-points, light settings) to 37 s (16 atoms, 1,024 k-points) on 16 vCPUs (AMD EPYC), summing to 1.7 min.", "r²SCAN single point with band energies (4 atoms, 16×16×16 k-mesh, bands at 145 k-points, spin-polarised): 29 s on 4 vCPUs (Intel Xeon).", "r²SCAN single point with density of states (4 atoms, 14×14×14 k-mesh, spin-polarised): 24 s on 4 vCPUs (Intel Xeon).", "r²SCAN+SOC single point with density of states (4 atoms, 14×14×14 k-mesh): 23 s on 16 vCPUs (AMD EPYC).", "Together these used 73 vCPU-minutes."]}}